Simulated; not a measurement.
{"title": "Selective deposition: the packing of a layer of PhCOOH [benzoic acid] on methylated amorphous SiO₂ (a model of SiOCH), with 2.8 Si–CH₃ and 1.4 OH per nm²", "series": [{"series": "Selective deposition: a layer of PhCOOH [benzoic acid] on each surface", "what_changes": "the surface"}, {"series": "Selective deposition: a layer of each inhibitor on methylated amorphous SiO₂ (a model of SiOCH), with 2.8 Si–CH₃ and 1.4 OH per nm²", "what_changes": "the inhibitor"}], "layer": "a layer of C₇H₅O₂ from PhCOOH, held by O–Si bonds, in place of some of the face's OH", "equation": "PhCOOH + OH* → C₇H₅O₂* + H₂O", "notation": "A star marks what is bound to the surface.", "method": {"slab": "The slab was cut from a glass that the learned potential PET-MAD-S 1.6 quenched from the melt, and that r²SCAN+rVV10 relaxed to zero stress. Its lower part is held, and the cut bonds there are capped with H or OH. That potential chose which silanols to condense, and CH₃ then took the place of four of the six OH that were left. One OH lies in the open, and the other is sheltered, on a Si that also bears a CH₃. r²SCAN+rVV10 relaxed that, and found none of a learned potential's annealed forms lower. For this record DFT relaxed all but the 34 held atoms of the slab's 109 (Si₂₉C₄H₂₀O₅₆), in a periodic cell of 12.05 by 12.04 Å at 91° (1.45 nm²) that is 32.5 Å high.", "dft": "Plane-wave PAW DFT, with a cutoff of 540 eV (around which the plane waves fade out), the Γ point alone, Gaussian smearing of 0.01 eV and a dipole correction. Each gas is one molecule in a box, at the same cutoff. Structures were converged on r²SCAN+rVV10's own forces, nearly always to 0.04 eV/Å, and to 0.1 unless a doubt says otherwise, by our optimiser, in which a learned potential only chooses the next point. Each energy is then a single point with a search for lower electronic states, magnetic ones included. The values in HSE06-D3(BJ), optB88-vdW, rev-vdW-DF2 and ωB97M-V are such single points on r²SCAN+rVV10's structures, and not those methods' own minima or saddles.", "form": "Its form is the product of a first reaction on the clean face: condensation of its O–H with the face's O–H group.", "search": "Molecules were added one at a time, from 189 starts in all, which the potential PET-MAD (PET-MAD-S 1.6, learned from r²SCAN without spin), with D3(BJ) added, relaxed and ranked. In that search each took the lowest site that was left, and the earlier ones kept theirs, though DFT may have preferred other sites at each coverage. The best were also annealed from 450 K with a second learned potential. At each listed coverage DFT took a few steps from the best few of each search, and relaxed the lowest. A lower packing may exist.", "lower_forms": "In r²SCAN+rVV10, a start from the packing of an inhibitor with other tails found the cell with 2 molecules 0.50 eV lower. DFT relaxed each such form, in which molecules or protons have moved, and perhaps some of the face's own atoms and bonds. The energies below are the lowest forms', but the structures, their other properties and the run times are the first search's."}, "known_errors": ["This method's transition states missed our check against measurements: r²SCAN+rVV10 put 18 of 19, mostly of small molecules on silicon and metals, lower against the gas than experiments do, and was off by 0.38 eV on average (76% of their mean size, or 3.7 decades in a rate at 250 °C), and rev-vdW-DF2 by 0.30 eV (59%). A second check judged r²SCAN+rVV10's mean errors by pass marks that we fixed beforehand. Its measurements are mostly of small molecules, and its desorptions mostly of weakly bound ones, near 200 K. The 55 free-energy barriers to desorption from metals were 22% off, mostly too high, which passes, but is no better than guessing one value for all (rev-vdW-DF2 was 30% off, mostly too low, and misses). Without Au and Ag r²SCAN+rVV10's error is 32%, which would miss. The 31 on bare oxides and graphite were 18% off, which passes (rev-vdW-DF2 was 29% off, and misses). The 20 prefactors of desorption were 1.5 decades off, mostly too high, which only just passes, but is no better than guessing one value for all. The 16 free-energy barriers to a first reaction on metals were 26% off, mostly too low, which misses (rev-vdW-DF2 was 26% off, mostly too low, and misses). The 14 free-energy barriers to a layer's decomposition on metals were 51% off, mostly too high, which misses, and is no better than guessing one value for all (rev-vdW-DF2 was 50% off, and misses). The worst was four times too high, in a perfect layer that left its fragments no free site, and 3 more layers gave no value. The 10 chances that a precursor reacts at a collision were 4.2 decades off, too high in 8, which misses, and is no better than guessing one value for all (rev-vdW-DF2 was 4.0 decades off, too high in 8, and misses). About half of those references are our estimates from the dose that saturates a face, whereas the calculation is for its best site. The 12 chances that H₂ or CH₄ reacts at a collision with a metal were 1.6 decades off, too high in 12, which passes (rev-vdW-DF2 was 1.0 decades off, too high in 10, and passes). The 43 full layers' densities were 27% off, which misses. On metals the outcome was right for 42 of 43 molecules that react on heating, and 18 of 27 that leave whole, which misses. Another 5 of its slowest cases hadn't ended. No rate was checked for a precursor of Mo, Ru or Hf, on a native oxide, or for any precursor on a layer.", "Of 30 random early layers that were searched again, twice as hard and from another seed, 28 (nine on conductors) were compared in r²SCAN+rVV10, as the other two had since been given another form. The full layer's count changed in 10 (36%), by one molecule in seven and by two in three, so its density is rough. At the same coverage the mean energy of adding moved by 0.05 eV on average (4% of its mean size), either way. The first molecule's moved by over 0.1 eV in five, and by 0.69 eV (32%) at most.", "This is one patch of 1.5 nm² of one glass, whose sites differ from each other and from other patches'. It has strained small rings, and hollows about 5 Å deep. Its methyls are all on top, where a real low-k film also has them inside, and often pores.", "Every molecule takes one form, that of the first on the clean face, and counts only if it lies about as close to the face as that. Later reactions, such as further bonds to the face or cross-links, are left out, as are the barriers to adding each molecule. The cell holds a whole number of molecules, so the density comes in steps of 0.69 per nm². A real layer has disorder and gaps that so small a cell can't show.", "Energies are electronic ones, extrapolated to no smearing, with no zero-point, thermal or entropy terms and no spin–orbit coupling. They hold for this slab and coverage, and the slab's size wasn't varied for this case.", "These are calculated steps on ideal slabs, and no forecast of whether or where a film grows, even where the methods agree. A rule that we built on such steps called 22 of 50 published cases of selective deposition rightly (44%), where always saying “no selectivity” gets 25.", "The SiOCH slab may not be in its lowest form. "], "doubts": ["Some of these results are doubtful; see the notes after them."], "coverages": {"about": "An energy of adding is the equation's, for each molecule that was added since the row before, and is negative where that is favourable. Heights are those of each molecule's top atom above the clean face's four highest heavy atoms. The hidden share and the widest opening (a circle's diameter) are of the molecules' van der Waals spheres, seen from straight above. The spacing is the mean distance to the nearest molecule's foot. Charges are Bader's, for each molecule's largest fragment. All but the energies are r²SCAN+rVV10's.", "in_order": [{"molecules": 0, "per_nm2": 0.0, "protons_on_the_face": {"O–H": 2}, "dipole_e_Å": -0.13, "levels_from_the_vacuum_eV": {"highest_filled": -7.73, "lowest_empty": -1.43}}, {"molecules": 1, "per_nm2": 0.7, "is": "the full layer", "energy_of_adding_eV": {"r²SCAN+rVV10": -0.11, "rev-vdW-DF2": -0.04, "optB88-vdW": -0.2, "HSE06-D3(BJ)": -0.14, "ωB97M-V": -0.17}, "bonds_to_the_face": {"O–Si": {"for_each_molecule": 1.0, "mean_Å": 1.66}}, "heights_Å": [4.0], "spacing_Å": 12.0, "hidden_share": 0.22, "widest_opening_Å": 10.1, "charge_e": -0.84, "protons_on_the_face": {"O–H": 1}, "dipole_e_Å": 0.22, "levels_from_the_vacuum_eV": {"highest_filled": -6.69, "lowest_empty": -2.28}}, {"molecules": 2, "per_nm2": 1.4, "is": "one more than the full layer", "bonds_to_the_face": {"O–Si": {"for_each_molecule": 1.0, "mean_Å": 1.66}}, "heights_Å": [3.0, 5.2], "spacing_Å": 4.5, "hidden_share": 0.44, "widest_opening_Å": 6.4, "charge_e": -0.85, "dipole_e_Å": 0.25, "levels_from_the_vacuum_eV": {"highest_filled": -6.37, "lowest_empty": -2.22}}]}, "full_layer": {"criterion": "By our own criterion the layer is full once further molecules would each gain over 0.6 eV less than the first, on average. That includes 0.1 eV, as its first molecule lies deeper than in the separate calculation on the clean face. The rest is the least limit that we use.", "molecules": 1, "per_nm2": 0.7, "count_by_each_method_among_the_listed_coverages": {"r²SCAN+rVV10": 1, "rev-vdW-DF2": 2, "optB88-vdW": 2, "HSE06-D3(BJ)": 2, "ωB97M-V": 2}}, "values": [{"quantity": "the energy of adding the first molecule", "eV": {"r²SCAN+rVV10": -0.11, "rev-vdW-DF2": -0.04, "optB88-vdW": -0.2, "HSE06-D3(BJ)": -0.14, "ωB97M-V": -0.17}, "agreement": "The slab's 5 methods with dispersion agree on the sign, and span 0.16 eV, or 145% of r²SCAN+rVV10's value."}], "structure": {"about": "The full layer as r²SCAN+rVV10 relaxed it, in Å, without the hydrogens on carbon. The vacuum lies along +z.", "cell_in_the_plane": [[12.05, 0.0], [-0.18, 12.04]], "molecules": ["O 11.11 0.97 15.88; C 12.44 0.75 15.98; O 13.04 0.10 15.16; C 13.08 1.39 17.14; C 12.35 2.12 18.08; C 13.00 2.73 19.14; C 14.38 2.62 19.26; C 15.11 1.89 18.33; C 14.46 1.27 17.27"], "atoms_of_the_face_that_they_are_bonded_to": "Si 10.28 0.70 14.47"}, "notes_on_the_results": {"doubts": ["By r²SCAN+rVV10 this form wouldn't be taken up in 100 s at 100 Pa and then stay for a second, between 100 and 300 °C, so the layer may not form.", "The layer that we call full hides 22% of the face, not counting the face's own groups, and has an opening 10.1 Å wide. Molecules in another form might fill that."]}, "run_times": ["search for a layer's packing with the learned potential PET-MAD and D3(BJ), 3 runs (123 to 151 atoms): 2 to 674 s each on 32 vCPUs (AMD EPYC).", "r²SCAN+rVV10 relaxation, with the learned potential PET-MAD choosing the steps, 2 runs (109 atoms): 19 to 108 s each on 16 vCPUs (AMD EPYC, Intel Xeon).", "r²SCAN+rVV10 single point, with a search for lower electronic states, 4 runs (109 to 133 atoms): 48 to 253 s each on 16 vCPUs (AMD EPYC, Intel Xeon).", "anneals by molecular dynamics, and relaxations with a learned potential, and not DFT, 2 runs (121 to 133 atoms): 111 to 133 s each on one shared H100.", "r²SCAN+rVV10 start of a relaxation, with the learned potential PET-MAD choosing the steps, 10 runs (121 to 133 atoms): 33 to 161 s each on 16 vCPUs (AMD EPYC, Intel Xeon).", "r²SCAN+rVV10 relaxation of a molecule in the DFT code, with the learned potential PET-MAD choosing the steps, 2 runs (3 to 15 atoms): 28 to 34 s each on 8 vCPUs (AMD EPYC, Intel Xeon).", "r²SCAN+rVV10 single point of a molecule in the DFT code, with a search for lower electronic states, 2 runs (3 to 15 atoms): 41 to 42 s each on 8 vCPUs (AMD EPYC, Intel Xeon).", "rev-vdW-DF2 single point, with a search for lower electronic states, 4 runs (109 to 133 atoms): 51 to 108 s each on 16 vCPUs (AMD EPYC, Intel Xeon).", "optB88-vdW single point, with a search for lower electronic states, 4 runs (109 to 133 atoms): 34 to 82 s each on 16 vCPUs (AMD EPYC, Intel Xeon).", "HSE06-D3(BJ) single point, with a search for lower electronic states (109 atoms): 18 s on one H200.", "ωB97M-V single point, with a search for lower electronic states (109 atoms): 25 s on one H200.", "HSE06-D3(BJ) single point, with a search for lower electronic states, 3 runs (109 to 133 atoms): 221 to 541 s each on 16 vCPUs (AMD EPYC, Intel Xeon).", "ωB97M-V single point, with a search for lower electronic states, 3 runs (109 to 133 atoms): 381 to 1,166 s each on 16 vCPUs (AMD EPYC).", "rev-vdW-DF2 single point of a molecule in the DFT code, with a search for lower electronic states, 2 runs (3 to 15 atoms): 36 to 83 s each on 8 vCPUs (Intel Xeon).", "optB88-vdW single point of a molecule in the DFT code, with a search for lower electronic states, 2 runs (3 to 15 atoms): 33 to 86 s each on 8 vCPUs (Intel Xeon).", "HSE06-D3(BJ) single point of a molecule in the DFT code, with a search for lower electronic states, 2 runs (3 to 15 atoms): 37 to 127 s each on 8 vCPUs (Intel Xeon).", "ωB97M-V single point of a molecule in the DFT code, with a search for lower electronic states, 2 runs (3 to 15 atoms): 124 to 406 s each on 8 vCPUs (Intel Xeon)."]}